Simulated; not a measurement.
{"formula": "WMo2Te6", "space_group": "P-6m2", "property": "electronic permittivity and Born charges", "method": {"name": "HSE06 perturbation theory, with the ions held, on the structure from r²SCAN+rVV10", "program": "dft", "known_error": "In our tests of HSE06 on 19 crystals without moments, the electronic permittivity was typically 2% from the measured one, and at worst 35% too low."}, "notes": ["The indices and the reflectance, at normal incidence, hold well below the gap and above the vibrations, and the polarisability is by Clausius and Mossotti's relation. A single permittivity is a mean over directions, and the single index and the reflectance follow from the mean electronic permittivity. The principal indices are listed lowest first, and the birefringence is their spread.", "Tensors have x along a and y in the plane of a and b, and a Born tensor is that of the atom at its site's listed position, with a row for each direction of the field. An element's sites are numbered in the structure's order.", "The structure's stability wasn't tested in HSE06.", "The values leave out spin–orbit coupling.", "The remaining notes are on the crystal's structure and ground state.", "Without spin–orbit coupling, a narrow gap in r²SCAN+rVV10 of a compound of Sb, Te, Hg or Tl can be too wide as well as too narrow.", "With spin–orbit coupling a gap in r²SCAN+rVV10 is usually too narrow, so it needn't be nearer the real one than the gap without."], "caution": "Some of these results are doubtful; see the notes after them.", "structure": {"cell": {"a": 3.539, "c": 22.032}, "sites": [["W", "1a", 0, 0, 0], ["Mo", "2h", "1/3", "2/3", 0.3223], ["Te", "2g", 0, 0, 0.2408], ["Te", "2g", 0, 0, 0.4037], ["Te", "2h", "1/3", "2/3", 0.0817]], "relaxed_in": "r²SCAN+rVV10", "starting_structure": "a calculated one from the Alexandria database"}, "values": {"electronic_permittivity": 13.6, "refractive_index": 3.69, "principal_refractive_indices": [2.572, 4.133, 4.133], "birefringence": 1.561, "reflectance_below_the_gap": 0.329, "electronic_polarisability_Å3_per_formula_unit": 46.1, "electronic_permittivity_tensor": [[17.1, 0, 0], [0, 17.1, 0], [0, 0, 6.61]], "born_charges_e": [{"site": "W", "mean": -2.11, "tensor": [[-2.67, 0, 0], [0, -2.67, 0], [0, 0, -1.0]]}, {"site": "Mo", "mean": -2.55, "tensor": [[-3.28, 0, 0], [0, -3.28, 0], [0, 0, -1.07]]}, {"site": "Te1", "mean": 1.28, "tensor": [[1.64, 0, 0], [0, 1.64, 0], [0, 0, 0.55]]}, {"site": "Te2", "mean": 1.27, "tensor": [[1.64, 0, 0], [0, 1.64, 0], [0, 0, 0.54]]}, {"site": "Te3", "mean": 1.05, "tensor": [[1.33, 0, 0], [0, 1.33, 0], [0, 0, 0.48]]}]}, "ground_state": {"method": "r²SCAN+rVV10", "program": "dft", "energy_above_hull_meV_per_atom": 22, "magnetic_order": "none"}, "notes_on_the_results": {"notes": ["The field's k-mesh was a little too coarse. So HSE06's response is corrected by two thirds of the change that r²SCAN shows from that mesh to a converged one, since HSE06's electronic permittivity changed by about that share in our tests. Uncorrected, the mean electronic permittivity is 13.23.", "Where the gap without exact exchange is narrow or closed, as it is here, HSE06's electronic permittivity can be far off.", "The remaining notes are on the crystal's structure and ground state.", "In a separate calculation of its elastic constants at 0 K, a strain lowered the structure's energy, so it came out mechanically unstable. These values are for it undistorted."]}, "run_times": {"this_property": ["HSE06 single point (9 atoms, 36 k-points): 27 s on 16 vCPUs (Intel Xeon).", "HSE06 DFPT permittivity and Born charges with their ground state (9 atoms, 36 k-points): 6.8 min on 32 vCPUs (Intel Xeon).", "r²SCAN DFPT permittivity and Born charges with their ground state (9 atoms, 36 k-points): 3.1 min on 4 vCPUs (Intel Xeon).", "r²SCAN DFPT permittivity and Born charges with their ground state (9 atoms, 162 k-points, 1,600-point k-mesh for the field's response in a reduced basis): 6.7 min on 16 vCPUs (Intel Xeon).", "Together these used 5.7 vCPU-hours."]}}